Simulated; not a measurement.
{"fragment": "Hf(CH3OH)(MeCp)2(NH2)", "formula": "HfC13H20NO", "abbreviations": {"MeCp": "methylcyclopentadienyl, C6H7"}, "face": "HfN(100)", "about": "Part of a network of reactions for the thermal atomic layer deposition of HfN on itself. The slab was cut from the crystal at rev-vdW-DF2's lattice (a = 4.529 Å), and is 6.9 Å thick, with its lowest 50% of atoms held and Hf and N outermost. In rev-vdW-DF2 it had the lowest surface energy of 6 endings with the film's own formula, of 6 low-index faces that aren't polar, each in its smallest cell. In rev-vdW-DF2's tests of this slab with Cl, CO and an adatom, a finer k-mesh than the energies' moved an energy of adsorption by up to 0.02 eV (1.1%), a wider cell (where the site was the same) by 0.01 eV (0.6%), and more held layers by 0.07 eV (3.0%), where the percentages are of those energies' mean size. Its low work function can bring the program's warning of density in the vacuum, but 7.5 Å more vacuum moved the energies of NH₃, NH₂ and Br by at most 0.001 eV (0.1% of their binding). Vibrations are taken on a rigid slab, so by the reduced mass the stretch of a bond to one of its N, other than H's, can be a quarter or more too low.", "method": "Plane-wave PAW DFT. rev-vdW-DF2 made the structures and vibrations, from starts that learned potentials proposed, and r²SCAN+rVV10, optB88-vdW and RPBE are single points on those structures. optB88-vdW is close kin to rev-vdW-DF2, so their agreement shows little, and RPBE has no dispersion, so it binds large fragments too weakly. A star marks what is adsorbed. Each fragment is alone in its cell on a clean face, where a film that grows is crowded and rough. Energies are electronic, with no zero-point energy unless they say so. The slab is Hf60N60, with its lowest 60 atoms held, in a cell of 1.54 nm² by 27.5 Å, with a dipole correction. Its k-mesh is 2×2 shifted for structures and 3×3 shifted for energies, which are extrapolated from a Gaussian smearing of 0.2 eV. Each energy had a search for lower electronic states. rev-vdW-DF2's also tested for a magnet, and the other methods have spin only where it found one. Free molecules and solids were relaxed in rev-vdW-DF2 too, in cells and meshes of their own, and each method has one cutoff for them and the slab. Atoms count as bonded within 1.22 times the sum of their covalent radii plus 0.1 Å, and hollows of different stacking aren't told apart. Wavenumbers are with the slab held still, so by the reduced mass the stretch of a bond to one of its atoms is too low, by up to about half where that atom is much the lighter.", "search": "The learned potential PET-MAD relaxed 112 starts, which were made by docking it at random sites. It then tried 96 changes to the lowest. Another learned potential relaxed 144 more starts. DFT relaxed 4 of the proposed structures.", "known_errors": ["Against 9 binding energies of H, O and small molecules on Ru, Rh and Ir, derived from measurements, the mean absolute error was 0.33 eV (29% of the mean size) in rev-vdW-DF2, 0.49 (43%) in r²SCAN+rVV10, 0.33 (29%) in optB88-vdW and 0.29 (25%) in RPBE. In rev-vdW-DF2, all of them were too strong. RPBE's error is mostly that of NH₃ and two alkanes, which it binds too weakly or not at all. In rev-vdW-DF2, 7 differences between them of over 0.2 eV (0.61 on average) were 25% off, and 100% had the right sign. So rev-vdW-DF2 missed our pass mark (0.2 eV and 25%, with differences under 50% off and 85% right in sign). Trends between faces are barely tested. No measured case had a halogen, a precursor or a large ligand, or was on Mo or a compound.", "In all 26 whole reactions that were checked against tabulated enthalpies (of metal halides, carbonyls and RuO₄), all four methods put the way from the gaseous precursor to the film too far uphill, by a mean 1.6 to 1.9 eV a molecule (47% to 57% of the mean size). Their spread doesn't show this error, and how it's shared among the steps is unknown.", "A random 75 early fragments were searched again, about three times as hard and from another seed. In rev-vdW-DF2 that found a state over 0.1 eV lower (3% of a mean formation energy) in 6 of them, by at most 0.8 eV. The larger ones among them had had about 50 to 65 starts on PET-MAD, where later ones have 112."], "first_starts_that_became_something_else_on_PET-MAD": {"Hf(MeCp)2(NH2)* + CH3OH*": 14, "Hf(MeCp)2(NH3)* + CH3O*": 5, "Hf(CH3O)(MeCp)2(NH3)*": 3, "Hf(cyclo[C(CH3)CHCH2CHCH])(MeCp)(NH2)* + CH3O*": 2, "others": 1}, "formation_energy_eV": {"reaction": "Hf(solid) + 13 CH4(g) + H2O(g) + NH3(g) → Hf(CH3OH)(MeCp)2(NH2)* + 18.5 H2(g)", "rev-vdW-DF2": 8.98, "r²SCAN+rVV10": 9.97, "optB88-vdW": 8.54, "RPBE": 14.19, "range": "5.65 eV, 54% of their mean size (1.43 eV without RPBE)", "signs": "agree"}, "in_rev-vdW-DF2": {"bonded": "Hf to 4 Hf and 1 N; C to 1 Hf (×2); H to 1 Hf; O to 1 Hf; N to 1 Hf", "bonds_to_the_slab_Å": {"Hf1–N(s)": [2.27], "Hf1–Hf(s)": [3.23, 3.25, 3.31, 3.33], "C9–Hf(s)": [2.58], "C22–Hf(s)": [2.69], "H23–Hf(s)": [2.31], "O32–Hf(s)": [2.41], "N34–Hf(s)": [2.25]}, "own_bonds_Å": {"C2–C6": 1.5, "C6–C7": 1.42, "Hf1–C9": 2.68, "C7–C9": 1.46, "Hf1–C11": 2.42, "C9–C11": 1.47, "C6–C13": 1.4, "C11–C13": 1.43, "Hf1–C19": 2.6, "C15–C19": 1.5, "Hf1–C20": 2.54, "C19–C20": 1.41, "Hf1–C22": 2.47, "C20–C22": 1.43, "Hf1–C24": 2.48, "C22–C24": 1.43, "Hf1–C26": 2.54, "C19–C26": 1.43, "C24–C26": 1.42, "Hf1–O32": 2.42, "C28–O32": 1.46, "Hf1–N34": 2.22}, "bader_charge_e": -0.48, "bader_charges_e": {"Hf1": 1.86, "C2": 0.03, "C6": -0.04, "C7": -0.17, "C9": -0.38, "C11": -0.24, "C13": -0.07, "C15": 0.04, "C19": -0.09, "C20": -0.14, "C22": -0.31, "C24": -0.18, "C26": -0.15, "C28": 0.42, "O32": -1.18, "N34": -1.3}, "work_function_eV": {"clean": 2.87, "with_it": 2.54}, "d_band_centre_of_the_bonded_atoms_when_clean_eV": 1.44, "largest_move_of_a_slab_atom_Å": 0.14, "wavenumbers_cm-1": "47 52 59 66 73 99 107 113 120 131 146 153 159 163 174 191 194 202 220 225 263 272 302 316 327 328 334 348 405 439 504 574 583 589 597 618 624 645 663 678 710 717 744 757 767 812 817 835 850 915 926 927 930 940 958 961 984 1006 1013 1020 1033 1045 1048 1080 1125 1154 1197 1210 1232 1259 1318 1344 1346 1349 1360 1364 1366 1382 1396 1417 1430 1433 1436 1445 1450 1478 1483 1492 2879 2908 2924 2926 2932 2953 2958 2980 2984 3005 3019 3023 3062 3066 3086 3103 3107 3135 3320 3417", "poses_and_their_eV_above_it_on_the_structures_mesh": [["Hf to 4 Hf and 1 N; C to 1 Hf (×2); H to 1 Hf; O to 1 Hf; N to 1 Hf", 0.0], ["Hf to 4 Hf and 1 N; C to 1 Hf (×2); H to 1 Hf; O to 1 Hf; N to 1 Hf", 0.18], ["N to 1 Hf", 1.06]], "structure_Å": "Hf1 0.00 0.00 2.30; C2 4.94 0.59 4.38; H3 4.91 0.76 5.47; H4 5.05 1.58 3.90; H5 5.85 0.03 4.15; C6 3.72 -0.14 3.91; C7 3.61 -0.83 2.68; H8 4.49 -1.22 2.14; C9 2.27 -1.40 2.56; H10 2.15 -2.43 2.16; C11 1.59 -1.04 3.81; H12 0.83 -1.69 4.26; C13 2.51 -0.28 4.60; H14 2.31 0.11 5.60; C15 -1.16 -0.68 5.71; H16 -1.31 -1.73 5.41; H17 -1.92 -0.45 6.47; H18 -0.18 -0.59 6.18; C19 -1.30 0.25 4.54; C20 -2.24 0.15 3.49; H21 -2.98 -0.65 3.37; C22 -2.10 1.27 2.62; H23 -2.91 1.63 1.96; C24 -1.05 2.08 3.15; H25 -0.73 3.03 2.72; C26 -0.55 1.44 4.31; H27 0.26 1.79 4.95; C28 2.20 2.69 3.11; H29 3.13 3.15 2.73; H30 1.39 3.43 3.04; H31 2.33 2.33 4.13; O32 1.83 1.58 2.24; H33 2.63 0.96 2.18; N34 -0.82 -2.06 2.23; H35 -1.64 -2.28 2.79; H36 -0.13 -2.80 2.43; Hf(s) -1.89 1.13 -0.06; Hf(s) 1.26 1.92 -0.08; Hf(s) -1.11 -2.00 0.00; Hf(s) 2.04 -1.24 -0.01; N(s) 0.09 -0.05 0.04"}, "doubts": ["Some of these results are doubtful; see the notes after them."], "notes_on_the_results": {"doubts": ["In DFT 1 of its 4 starts didn't stay whole, and the lowest of those became Hf(CH3O)(MeCp)2(NH2)* + H*, so this minimum may be a high and short-lived one, whose energy is no guide to how strongly the face binds it."]}, "run_times": ["a search for a fragment's poses with the learned potential PET-MAD (156 atoms): 1,653 s on 16 vCPUs (Intel Xeon).", "relaxations with a learned potential, and not DFT (156 atoms): 51 s on one shared H100.", "rev-vdW-DF2 relaxation of a slab, 5 runs (120 to 156 atoms): 125 to 5,219 s each on 16 vCPUs (AMD EPYC, Intel Xeon).", "a run of the DFT code that needed more memory, 2 runs (120 to 156 atoms): 345 to 525 s each on 16 vCPUs (AMD EPYC, Intel Xeon).", "rev-vdW-DF2 single point on a slab, with a search for lower electronic states, 2 runs (120 to 156 atoms): 543 to 1,102 s each on 32 vCPUs (AMD EPYC, Intel Xeon).", "r²SCAN+rVV10 single point on a slab, with a search for lower electronic states, 2 runs (120 to 156 atoms): 994 to 1,057 s each on 16 vCPUs (Intel Xeon).", "optB88-vdW single point on a slab, with a search for lower electronic states, 2 runs (120 to 156 atoms): 323 to 369 s each on 16 vCPUs (Intel Xeon).", "RPBE single point on a slab, with a search for lower electronic states, 2 runs (120 to 156 atoms): 226 to 289 s each on 16 vCPUs (Intel Xeon).", "rev-vdW-DF2 single point on a slab, with a search for lower electronic states (120 atoms): 122 s on 16 vCPUs (AMD EPYC).", "rev-vdW-DF2 force constants of an adsorbate by finite differences in the DFT code, 6 runs (156 atoms): 1,804 to 3,807 s each on 16 vCPUs (AMD EPYC, Intel Xeon)."]}